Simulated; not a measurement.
{"formula": "PbSb2Te4", "space_group": "R-3m", "property": "Mössbauer parameters", "of": {"nucleus": "121Sb"}, "method": {"name": "r²SCAN+rVV10", "program": "dft", "known_error": "These runs use's own PAW data, which differ from the ground state's."}, "notes": ["The parameters are for atoms at rest. Velocities are for the γ ray of 37.13 keV. The coupling is eQVzz, for the ground level's tabulated quadrupole moment Q of −543 mb (Stone, IAEA, INDC(NDS)-0833, 2021).", "Spin–orbit coupling is left out, which can move the gradients at and beside Pb, Sb and Te. In our tests it moved some heavy elements' by next to nothing, and Bi's in Bi₂Se₃ by over half.", "The remaining notes are on the crystal's structure and ground state.", "Without spin–orbit coupling, the gap in r²SCAN+rVV10 of a compound of Pb, Bi or Po can be far wider than the real one, as it is in PbTe and Bi₂Te₃.", "With spin–orbit coupling a gap in r²SCAN+rVV10 is usually too narrow, so it needn't be nearer the real one than the gap without."], "structure": {"cell": {"a": 4.363, "c": 42.3}, "sites": [["Pb", "3a", 0, 0, 0], ["Sb", "6c", 0, 0, 0.4265], ["Te", "6c", 0, 0, 0.132], ["Te", "6c", 0, 0, 0.2862]], "relaxed_in": "r²SCAN+rVV10", "starting_structure": "a calculated one from the Materials Project"}, "values": {"sites": {"Sb": {"isomer_shift_mm_per_s": -6.33, "quadrupole_coupling_mm_per_s": 0.2, "Vzz_1e21_V_per_m2": -0.46, "asymmetry": 0, "Vzz_axis": "along c"}}}, "ground_state": {"method": "r²SCAN+rVV10", "program": "dft", "energy_above_hull_meV_per_atom": 7, "magnetic_order": "none"}, "notes_on_the_results": {"notes": ["By Löwdin's projections in the DFT code, Sb's valence shell holds 1.93 s and 2.73 p electrons, of which the p orbital along the axis of Vzz holds 0.91 electrons, and the two across it 0.91 each on average. These counts move charge from anions to cations, so they compare only between sites with like neighbours, and to about 0.03 electron. In our tests an imbalance of under 0.2 electron followed the gradient poorly. In a few test crystals an s electron was worth about −19 mm/s of shift, and a p electron +1.", "The isomer shift is against InSb, from the density at the nucleus by a straight line that is fitted to the measured shifts of 16 sites. How well it ranks similar crystals hasn't been tested."]}, "run_times": {"this_property": ["r²SCAN+rVV10 single point with electric field gradients (7 atoms, 2,000 k-points): 46 s on 4 vCPUs (Intel Xeon).", "r²SCAN+rVV10 single point with electric field gradients on a coarser k-mesh as a check (7 atoms, 968 k-points): 36 s on 4 vCPUs (Intel Xeon).", "r²SCAN+rVV10 single point (7 atoms, 196 k-points): 21 s on 4 vCPUs (AMD EPYC).", "Together these used 6.9 vCPU-minutes."]}}